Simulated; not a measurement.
{"formula": "YF3", "space_group": "Pm-3m", "property": "infrared spectrum", "method": {"name": "r²SCAN, from the harmonic vibrations at Γ and the Born charges", "program": "dft", "known_error": "In our tests of r²SCAN on 200 measured infrared and Raman lines of 41 crystals, half of the frequencies were within 1.6% and nine in ten within 7%, soft ones worst, but no intensity was compared with a measurement."}, "notes": ["By symmetry, the optical modes are 2T1u, seen in infrared spectra alone; and T2u, seen in neither.", "Only a few kinds of bond are examined in naming a mode's motion, so it may also stretch others.", "The lines are at their harmonic, transverse frequencies. Stability away from Γ wasn't calculated. Intensities are areas, averaged over directions and for a mole of the formula as it's written. A relative one has the largest as 100, and is null where symmetry forbids the line. Only the main shares of the kinetic energy are given.", "The remaining notes are on the crystal's structure and ground state.", "A real form can lie above another if it is made at high pressure or temperature. DFT can also misrank two forms, as r²SCAN puts rutile above anatase, and hcp Co above bcc.", "The gap of a halide in r²SCAN is typically 25 to 35% too narrow, by our tests."], "structure": {"cell": {"a": 4.352}, "sites": [["Y", "1a", 0, 0, 0], ["F", "3d", 0.5, 0, 0]], "relaxed_in": "r²SCAN", "starting_structure": "a calculated one from the Alexandria database"}, "values": {"infrared_active_lines": 2, "strongest_line_cm-1": 429, "its_intensity_km_per_mol": 1139, "total_intensity_km_per_mol": 1445, "highest_polar_longitudinal_frequency_cm-1": 568, "lines": [{"frequency_cm-1": 98, "symmetry": "T2u", "relative_intensity": null, "raman_active": false, "kinetic_energy": "F 100%"}, {"frequency_cm-1": 147, "symmetry": "T1u", "relative_intensity": 27, "raman_active": false, "kinetic_energy": "F 74%, Y 26%"}, {"frequency_cm-1": 429, "symmetry": "T1u", "relative_intensity": 100, "raman_active": false, "kinetic_energy": "F 87%", "motion": "stretches Y–F"}]}, "ground_state": {"method": "r²SCAN", "program": "dft", "energy_above_hull_meV_per_atom": 111, "magnetic_order": "none"}, "notes_on_the_results": {"notes": ["The Born charges, as means over directions and each element's atoms, are 3.69 for Y and −1.23 for F. A line's dipole needn't follow from the mean Born charges, since their principal values run from −2.36 to −0.67 for F. A flat surface's strongest phonon polariton, at which the permittivity is −1, lies at 522 cm⁻¹.", "The remaining notes are on the crystal's structure and ground state.", "The crystal lies 111 meV per atom above another structure of this formula, a measured one (COD 4124705) in space group Pnma."]}, "run_times": {"this_property": ["r²SCAN DFPT Γ-point phonons, permittivity and Born charges with their ground state (4 atoms, 108 k-points, further k-points of its own for the field's response): 10 s on 4 vCPUs (AMD EPYC)."]}}